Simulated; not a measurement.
{"formula": "OsSbSe", "space_group": "P2_1/c", "property": "point defect", "of": {"defect": "As on Se's site"}, "method": {"name": "HSE06 supercell at one k-point, with the atoms held where r²SCAN left them after a search in PBEsol, and corrected for its size", "program": "VASP 6.6.1, with our DFT code for the band gap and the permittivities, and pydefect 0.10.1 for the correction"}, "notes": ["Charges from +1 to −1 were calculated, in a supercell of 48 atoms whose images lie 9.5 Å apart. There, at one mean-value k-point, away from Γ, VASP relaxed eight defect structures with PBEsol, and then, with r²SCAN, the best at each charge that the defect held. A relaxation stops, often at its first step in the second functional, once it is predicted to gain under 4 meV more in the first or 8 meV in the second, and that gain is counted. One that runs out of steps may have up to 50 meV left. The size correction (after Kumagai and Oba) uses a static permittivity of 24 to 26 by axis.", "This method has missed carriers that trap themselves on low-spin Co in its oxides, so it may miss one on Os here, and a level near a band edge may in truth be deeper.", "Only the nearest neighbours are listed, so longer bonds may be left out.", "The remaining notes are on the crystal's structure and ground state.", "The gap in r²SCAN is typically 20 to 30% too narrow, by our tests.", "With spin–orbit coupling a gap in r²SCAN is usually too narrow, so it needn't be nearer the real one than the gap without."], "caution": "Some of these results are doubtful; see the notes after them.", "structure": {"cell": {"a": 6.414, "b": 6.338, "c": 6.454, "beta": 112.8}, "sites": [["Os", "4e", 0.2131, 0.0053, 0.2001], ["Sb", "4e", 0.3553, 0.635, 0.121], ["Se", "4e", 0.1502, 0.1331, 0.8175]], "relaxed_in": "r²SCAN", "starting_structure": "a calculated one from the Materials Project"}, "values": {"host_band_gap_eV": 1.79, "stable_charges": [0, -1], "further_charges_may_be_stable": true, "transition_levels": [{"charges": "0/-1", "above_valence_band_eV": 0.28, "below_conduction_band_eV": 1.51}]}, "ground_state": {"method": "r²SCAN", "program": "our DFT code", "energy_above_hull_meV_per_atom": 0, "magnetic_order": "none"}, "notes_on_the_results": {"notes": ["VASP then ran HSE06 on three of the defect's structures and on the perfect cell, with the atoms held. Those are the states that were stable in r²SCAN or might become so, and the hybrid hasn't tested any other charge. The valence-band top is the perfect cell's highest level, moved by r²SCAN's step from its k-point to the true top, and the gap of 1.8 eV is HSE06's by our DFT code. These values leave out spin–orbit coupling, which narrows the ground state's gap by 0.12 eV.", "A carrier is widely spread in the hybrid. In so small a cell its exchange with itself and the size correction then make its level too deep, so that isn't settled.", "A charge of +1 isn't counted, since its last carriers are probably the band's own, which only so small a cell holds near the defect.", "As the Fermi level rises through the gap, the defect's charge seems to go from +1 to 0, then −1. (+1/0) isn't settled, and came out 0.09 eV above the valence-band top and 1.71 eV below the conduction-band bottom. (0/−1) lies 0.28 eV above the valence-band top and 1.51 eV below the conduction-band bottom.", "Counting from the valence-band top, the study from r²SCAN's energies, in the same gap, has (0/−1) at 0.07 eV. Not all of that study's levels are settled.", "At a charge of −1, it has 3 Os at 2.46 to 2.49 Å and 1 Sb at 2.68 Å, where Se had 3 Os at 2.45 to 2.50 Å and 1 Sb at 2.74 Å. At a charge of 0, with one unpaired electron and 54% of the atoms' spin on two Os, it has 3 Os at 2.46 to 2.50 Å and 1 Sb at 2.69 Å, where Se had 3 Os at 2.45 to 2.50 Å and 1 Sb at 2.74 Å. At a charge of +1, it has 3 Os at 2.44 to 2.54 Å and 1 Sb at 2.68 Å, where Se had 3 Os at 2.45 to 2.50 Å and 1 Sb at 2.74 Å.", "At a charge of +1 a carrier has a wide orbital, which in so small a cell gains up to 0.14 eV too much by exchange with itself, so it may be bound that much less."], "on_the_method": {"known_error": "Only two deep acceptors' levels were checked, which were 0.06 and 0.13 eV deeper than measured."}}, "run_times": {"this_property": ["Our DFT code, r²SCAN single point (12 atoms, 40 k-points): 10 s on 4 vCPUs (Intel Xeon).", "Our DFT code, HSE06 single point with band energies (12 atoms, 72 k-points, bands at 7 k-points): 4.8 min on 16 vCPUs (Intel Xeon).", "Our DFT code, r²SCAN single point with band energies (12 atoms, 80 k-points, bands at 4 k-points): 17 s on 4 vCPUs (Intel Xeon).", "Our DFT code, r²SCAN DFPT Γ-point phonons, permittivity and Born charges with their ground state (12 atoms, 96 k-points, further k-points of its own for the field's response): 1.8 min on 16 vCPUs (Intel Xeon).", "pydefect, finite-size charge corrections, 10 runs: 2 to 3 s each on 4 vCPUs (AMD EPYC), summing to 23 s.", "Its runs, timed or not, include those on the perfect crystal, and the semilocal search for the defect's structures."]}}